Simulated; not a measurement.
{"series": "XPS lines: Impurities in place of O at interface 1, in a stack of monoclinic HfO₂(001) between Ti₃AlC(001) electrodes, by the element", "what_changes": "the element. The atom with the hole differs too, as each member says", "about": "These values are gathered from the members' own records, and the series may have further members that aren't given here. A pair of members is compared in the methods that have both. The methods disagree on it if two put it in opposite orders, each by more than any stated margin, and it's otherwise too close to tell if one is within that margin. Signs are counted likewise. A percentage is null where the mean size is within the margin. Agreement between methods doesn't show that they're right.", "quantities": [{"quantity": "the change that the defect makes in an atom's Hf 4f binding energy, in eV", "methods_and_checks": ["XPS binding energies by ΔSCF in VASP 6.6.1, with plane waves to 420 eV and PAW potentials, in the meta-GGA r²SCAN, the meta-GGA LAK and the GGA PBEsol, each self-consistent. A binding energy is the total energy with one core electron taken from one atom, less the ground state's, with the atoms held. The valence electrons relax about the hole. The hole is spherical and has no spin, and the other core electrons are frozen, so there are no multiplets, spin–orbit splittings, satellites or widths. The structures were relaxed beforehand in our DFT code's r²SCAN. The runs have the one k-point (¼, ¼, 0), 0.2 eV of Gaussian smearing and no spin. The electron goes to the Fermi level, so the cell stays neutral. The hole's periodic images are removed by this study's own model of a Gaussian charge between grounded plates, with the oxide's calculated optical permittivity. The metal's electrons screen the hole, partly on its own atom, whose gain is counted in the bands within about 1 eV of the Fermi level. Holes are made only in the metal and within about 5.5 Å of it, since in so small a cell a further one and its images can pull the oxide's conduction band down to the Fermi level. The defect has the lowest form that a search found near its site, from starts that were built by rule or proposed by learned potentials. It's named as it was built, and its bonds show what it became. Only a few of the added and near atoms have a hole. Most near ones were picked for a bond to an added atom or for the largest change of their potential in our DFT code, so they aren't typical. The Fermi level sets its charge. Its own images are removed by that model too, with the static permittivity and a charge that is fitted to the far atoms' levels. Each binding energy is calculated as a difference from the same line in a gas. A shift uses no measured value. Against measurements, this study's HSE06 values (r²SCAN's at metals) were off on average by 0.32 eV (28.4%) in 55 shifts of atoms at interfaces or defects (with the right sign in 50 of the 51 of 0.3 eV or more), 0.33 eV (12.1%) in 16 shifts between layers (with the right sign in 16 of the 16 of 0.3 eV or more) and 0.42 eV (42% of a typical shift of 1 eV) in 38 lines counted from another element's or from a metal's Fermi level. Our marks are 25% with nine right signs in ten for each of the first two groups, and 0.5 eV for the third. By those, the first misses. Without GeO₂'s values, whose miss led us to change Ge's PAW file, the first group was 0.29 eV (26.6%) off, and the first misses. 49 more measured values have no calculated one. A measured peak's assignment to a bonding is itself often inferred, and some were measured on another shell, as Ga's and Ge's 3d. As a test of the frozen core, HSE06's shifts between gas molecules were set against all-electron ΔSCF in PySCF: Hf 4f was, on average over 3 shifts, 0.29 eV (21%) too large. Each value is one atom's, in one small model, and atoms of one bonding differ by a few tenths of an eV in a glass. The core is frozen but for the hole."], "members": [{"member": "C in place of O (built at O105), 1.5 Å outside the electrode's outer plane at interface 1: Hf115, bonded to the added C, with bonds to five O and one C", "note": "With the defect, C277 lies 2.0 Å from the site of O105, on which it was put. In r²SCAN, LAK and PBEsol the hole on Hf115 with the defect takes much of an electron from the metal, so its line is a well-screened state's, up to about 1 eV under the poorly screened one. In r²SCAN, LAK and PBEsol the hole on Hf115 in the clean stack takes much of an electron from the metal, so its line is a well-screened state's, up to about 1 eV under the poorly screened one.", "r²SCAN": -0.74, "LAK": -0.77, "PBEsol": -0.63}, {"member": "Cl in place of O (built at O105), 2.2 Å into the monoclinic HfO₂(001) from the electrode's outer plane at interface 1: Hf109, bonded to the added Cl, with bonds to four O, one Al, one Cl and one Ti", "note": "In r²SCAN, LAK and PBEsol the hole on Hf109 with the defect takes much of an electron from the metal, so its line is a well-screened state's, up to about 1 eV under the poorly screened one. In r²SCAN, LAK and PBEsol the hole on Hf109 in the clean stack takes much of an electron from the metal, so its line is a well-screened state's, up to about 1 eV under the poorly screened one.", "r²SCAN": -0.15, "LAK": -0.16, "PBEsol": -0.11}, {"member": "F in place of O (built at O105), 2.7 Å into the monoclinic HfO₂(001) from the electrode's outer plane at interface 1: Hf109, 3.4 Å from the defect's centre, with bonds to four O, one Al and one Ti", "note": "With the defect, F277 lies 1.6 Å from the site of O105, on which it was put. In r²SCAN, LAK and PBEsol the hole on Hf109 with the defect takes much of an electron from the metal, so its line is a well-screened state's, up to about 1 eV under the poorly screened one. In r²SCAN, LAK and PBEsol the hole on Hf109 in the clean stack takes much of an electron from the metal, so its line is a well-screened state's, up to about 1 eV under the poorly screened one.", "r²SCAN": -0.37, "LAK": -0.38, "PBEsol": -0.29}, {"member": "H in place of O (built at O105), 1.6 Å into the monoclinic HfO₂(001) from the electrode's outer plane at interface 1: Hf115, bonded to the added H, with bonds to five O and one H", "note": "In r²SCAN, LAK and PBEsol the hole on Hf115 with the defect takes much of an electron from the metal, so its line is a well-screened state's, up to about 1 eV under the poorly screened one. In r²SCAN, LAK and PBEsol the hole on Hf115 in the clean stack takes much of an electron from the metal, so its line is a well-screened state's, up to about 1 eV under the poorly screened one.", "r²SCAN": -0.62, "LAK": -0.64, "PBEsol": -0.5}, {"member": "N in place of O (built at O105), 1.7 Å into the monoclinic HfO₂(001) from the electrode's outer plane at interface 1: Hf115, bonded to the added N, with bonds to five O and one N", "note": "With the defect, N277 lies 1.9 Å from the site of O105, on which it was put. In r²SCAN, LAK and PBEsol the hole on Hf115 with the defect takes much of an electron from the metal, so its line is a well-screened state's, up to about 1 eV under the poorly screened one. In r²SCAN, LAK and PBEsol the hole on Hf115 in the clean stack takes much of an electron from the metal, so its line is a well-screened state's, up to about 1 eV under the poorly screened one.", "r²SCAN": -0.59, "LAK": -0.6, "PBEsol": -0.51}], "agreement": {"margin": 0.1, "all methods": {"on_each_member's_sign": {"agree": 5, "disagree": 0}, "on_each_pair's_order": {"agree": 9, "disagree": 0, "too_close_to_tell": 1}}, "LAK against r²SCAN": {"on_each_member's_sign": {"agree": 5, "disagree": 0}, "on_each_pair's_order": {"agree": 9, "disagree": 0, "too_close_to_tell": 1}, "mean_difference": -0.016, "mean_absolute_difference_as_percent_of_the_mean_size": 3.2, "mean_absolute_difference_in_changes_between_members_as_percent_of_their_mean_size": 3.5}, "PBEsol against r²SCAN": {"on_each_member's_sign": {"agree": 5, "disagree": 0}, "on_each_pair's_order": {"agree": 9, "disagree": 0, "too_close_to_tell": 1}, "mean_difference": 0.086, "mean_absolute_difference_as_percent_of_the_mean_size": 17.4, "mean_absolute_difference_in_changes_between_members_as_percent_of_their_mean_size": 13.3}}}, {"quantity": "the change that the defect makes in an atom's O 1s binding energy, in eV", "methods_and_checks": ["XPS binding energies by ΔSCF in VASP 6.6.1, with plane waves to 420 eV and PAW potentials, in the meta-GGA r²SCAN, the meta-GGA LAK and the GGA PBEsol, each self-consistent. A binding energy is the total energy with one core electron taken from one atom, less the ground state's, with the atoms held. The valence electrons relax about the hole. The hole is spherical and has no spin, and the other core electrons are frozen, so there are no multiplets, spin–orbit splittings, satellites or widths. The structures were relaxed beforehand in our DFT code's r²SCAN. The runs have the one k-point (¼, ¼, 0), 0.2 eV of Gaussian smearing and no spin. The electron goes to the Fermi level, so the cell stays neutral. The hole's periodic images are removed by this study's own model of a Gaussian charge between grounded plates, with the oxide's calculated optical permittivity. The metal's electrons screen the hole, partly on its own atom, whose gain is counted in the bands within about 1 eV of the Fermi level. Holes are made only in the metal and within about 5.5 Å of it, since in so small a cell a further one and its images can pull the oxide's conduction band down to the Fermi level. The defect has the lowest form that a search found near its site, from starts that were built by rule or proposed by learned potentials. It's named as it was built, and its bonds show what it became. Only a few of the added and near atoms have a hole. Most near ones were picked for a bond to an added atom or for the largest change of their potential in our DFT code, so they aren't typical. The Fermi level sets its charge. Its own images are removed by that model too, with the static permittivity and a charge that is fitted to the far atoms' levels. Each binding energy is calculated as a difference from the same line in a gas, and put on an absolute scale by the measured O 1s at 539.9 eV in H₂O (as given in Huang, J. Chem. Theory Comput., 20, 7990, 2024). A shift uses no measured value. Against measurements, this study's HSE06 values (r²SCAN's at metals) were off on average by 0.32 eV (28.4%) in 55 shifts of atoms at interfaces or defects (with the right sign in 50 of the 51 of 0.3 eV or more), 0.33 eV (12.1%) in 16 shifts between layers (with the right sign in 16 of the 16 of 0.3 eV or more) and 0.42 eV (42% of a typical shift of 1 eV) in 38 lines counted from another element's or from a metal's Fermi level. Our marks are 25% with nine right signs in ten for each of the first two groups, and 0.5 eV for the third. By those, the first misses. Without GeO₂'s values, whose miss led us to change Ge's PAW file, the first group was 0.29 eV (26.6%) off, and the first misses. 49 more measured values have no calculated one. A measured peak's assignment to a bonding is itself often inferred, and some were measured on another shell, as Ga's and Ge's 3d. Of the shifts in the first two groups, O's 12 were 0.50 eV (32.1%) off. As a test of the frozen core, HSE06's shifts between gas molecules were set against all-electron ΔSCF in PySCF: O 1s was, on average over 15 shifts, 0.02 eV (1%) off. Each value is one atom's, in one small model, and atoms of one bonding differ by a few tenths of an eV in a glass. The core is frozen but for the hole."], "members": [{"member": "C in place of O (built at O105), 1.5 Å outside the electrode's outer plane at interface 1: O101, 3.2 Å from the defect's centre, with bonds to two Hf and one Ti", "note": "With the defect, C277 lies 2.0 Å from the site of O105, on which it was put.", "r²SCAN": -0.32, "LAK": -0.32, "PBEsol": -0.32}, {"member": "Cl in place of O (built at O105), 2.2 Å into the monoclinic HfO₂(001) from the electrode's outer plane at interface 1: O135, 2.9 Å from the defect's centre, with bonds to three Hf", "r²SCAN": -0.27, "LAK": -0.26, "PBEsol": -0.22}, {"member": "F in place of O (built at O105), 2.7 Å into the monoclinic HfO₂(001) from the electrode's outer plane at interface 1: O135, 2.5 Å from the defect's centre, with bonds to three Hf", "note": "With the defect, F277 lies 1.6 Å from the site of O105, on which it was put.", "r²SCAN": -0.35, "LAK": -0.36, "PBEsol": -0.29}, {"member": "H in place of O (built at O105), 1.6 Å into the monoclinic HfO₂(001) from the electrode's outer plane at interface 1: O130, 3.7 Å from the defect's centre, with bonds to four Hf", "r²SCAN": -0.38, "LAK": -0.38, "PBEsol": -0.33}, {"member": "N in place of O (built at O105), 1.7 Å into the monoclinic HfO₂(001) from the electrode's outer plane at interface 1: O121, 2.9 Å from the defect's centre, with bonds to three Hf", "note": "With the defect, N277 lies 1.9 Å from the site of O105, on which it was put.", "r²SCAN": -0.15, "LAK": -0.14, "PBEsol": -0.13}], "agreement": {"margin": 0.1, "all methods": {"on_each_member's_sign": {"agree": 5, "disagree": 0}, "on_each_pair's_order": {"agree": 4, "disagree": 0, "too_close_to_tell": 6}}, "LAK against r²SCAN": {"on_each_member's_sign": {"agree": 5, "disagree": 0}, "on_each_pair's_order": {"agree": 5, "disagree": 0, "too_close_to_tell": 5}, "mean_difference": 0.002, "mean_absolute_difference_as_percent_of_the_mean_size": 2.0, "mean_absolute_difference_in_changes_between_members_as_percent_of_their_mean_size": 9.3}, "PBEsol against r²SCAN": {"on_each_member's_sign": {"agree": 5, "disagree": 0}, "on_each_pair's_order": {"agree": 4, "disagree": 0, "too_close_to_tell": 6}, "mean_difference": 0.036, "mean_absolute_difference_as_percent_of_the_mean_size": 12.2, "mean_absolute_difference_in_changes_between_members_as_percent_of_their_mean_size": 27.8}}}, {"quantity": "the change that the defect makes in an atom's Ti 2p binding energy, in eV", "methods_and_checks": ["XPS binding energies by ΔSCF in VASP 6.6.1, with plane waves to 420 eV and PAW potentials, in the meta-GGA r²SCAN, the meta-GGA LAK and the GGA PBEsol, each self-consistent. A binding energy is the total energy with one core electron taken from one atom, less the ground state's, with the atoms held. The valence electrons relax about the hole. The hole is spherical and has no spin, and the other core electrons are frozen, so there are no multiplets, spin–orbit splittings, satellites or widths. The structures were relaxed beforehand in our DFT code's r²SCAN. The runs have the one k-point (¼, ¼, 0), 0.2 eV of Gaussian smearing and no spin. The electron goes to the Fermi level, so the cell stays neutral. The hole's periodic images are removed by this study's own model of a Gaussian charge between grounded plates, with the oxide's calculated optical permittivity. The metal's electrons screen the hole, partly on its own atom, whose gain is counted in the bands within about 1 eV of the Fermi level. Holes are made only in the metal and within about 5.5 Å of it, since in so small a cell a further one and its images can pull the oxide's conduction band down to the Fermi level. The defect has the lowest form that a search found near its site, from starts that were built by rule or proposed by learned potentials. It's named as it was built, and its bonds show what it became. Only a few of the added and near atoms have a hole. Most near ones were picked for a bond to an added atom or for the largest change of their potential in our DFT code, so they aren't typical. The Fermi level sets its charge. Its own images are removed by that model too, with the static permittivity and a charge that is fitted to the far atoms' levels. Each binding energy is calculated as a difference from the same line in a gas, and put on an absolute scale by the measured Ti 2p₃/₂ at 465.4 eV in TiCl₄ (as given in Kahk, Faraday Discuss., 236, 364, 2022). A shift uses no measured value. Against measurements, this study's HSE06 values (r²SCAN's at metals) were off on average by 0.32 eV (28.4%) in 55 shifts of atoms at interfaces or defects (with the right sign in 50 of the 51 of 0.3 eV or more), 0.33 eV (12.1%) in 16 shifts between layers (with the right sign in 16 of the 16 of 0.3 eV or more) and 0.42 eV (42% of a typical shift of 1 eV) in 38 lines counted from another element's or from a metal's Fermi level. Our marks are 25% with nine right signs in ten for each of the first two groups, and 0.5 eV for the third. By those, the first misses. Without GeO₂'s values, whose miss led us to change Ge's PAW file, the first group was 0.29 eV (26.6%) off, and the first misses. 49 more measured values have no calculated one. A measured peak's assignment to a bonding is itself often inferred, and some were measured on another shell, as Ga's and Ge's 3d. As a test of the frozen core, HSE06's shifts between gas molecules were set against all-electron ΔSCF in PySCF: Ti 2p was, in one shift, 0.29 eV (7%) too large. Each value is one atom's, in one small model, and atoms of one bonding differ by a few tenths of an eV in a glass. The core is frozen but for the hole."], "members": [{"member": "C in place of O (built at O105), 1.5 Å outside the electrode's outer plane at interface 1: Ti95, bonded to the added C, with bonds to three Al, two C and one Hf", "note": "With the defect, C277 lies 2.0 Å from the site of O105, on which it was put.", "r²SCAN": -0.23, "LAK": -0.24, "PBEsol": -0.21}, {"member": "Cl in place of O (built at O105), 2.2 Å into the monoclinic HfO₂(001) from the electrode's outer plane at interface 1: Ti95, bonded to the added Cl, with bonds to four Al, one C, one Cl and one Hf", "r²SCAN": -0.45, "LAK": -0.47, "PBEsol": -0.4}, {"member": "F in place of O (built at O105), 2.7 Å into the monoclinic HfO₂(001) from the electrode's outer plane at interface 1: Ti95, 2.9 Å from the defect's centre, with bonds to four Al, one C and one Hf", "note": "With the defect, F277 lies 1.6 Å from the site of O105, on which it was put.", "r²SCAN": -0.29, "LAK": -0.29, "PBEsol": -0.27}, {"member": "H in place of O (built at O105), 1.6 Å into the monoclinic HfO₂(001) from the electrode's outer plane at interface 1: Ti95, bonded to the added H, with bonds to three Al, one C and one H", "r²SCAN": -0.21, "LAK": -0.21, "PBEsol": -0.21}, {"member": "N in place of O (built at O105), 1.7 Å into the monoclinic HfO₂(001) from the electrode's outer plane at interface 1: Ti95, bonded to the added N, with bonds to three Al, one C, one Hf and one N", "note": "With the defect, N277 lies 1.9 Å from the site of O105, on which it was put.", "r²SCAN": -0.1, "LAK": -0.1, "PBEsol": -0.1}], "agreement": {"margin": 0.1, "all methods": {"on_each_member's_sign": {"agree": 4, "disagree": 0, "too_close_to_tell": 1}, "on_each_pair's_order": {"agree": 7, "disagree": 0, "too_close_to_tell": 3}}, "LAK against r²SCAN": {"on_each_member's_sign": {"agree": 4, "disagree": 0, "too_close_to_tell": 1}, "on_each_pair's_order": {"agree": 7, "disagree": 0, "too_close_to_tell": 3}, "mean_difference": -0.006, "mean_absolute_difference_as_percent_of_the_mean_size": 2.3, "mean_absolute_difference_in_changes_between_members_as_percent_of_their_mean_size": 6.4}, "PBEsol against r²SCAN": {"on_each_member's_sign": {"agree": 4, "disagree": 0, "too_close_to_tell": 1}, "on_each_pair's_order": {"agree": 7, "disagree": 0, "too_close_to_tell": 3}, "mean_difference": 0.018, "mean_absolute_difference_as_percent_of_the_mean_size": 7.0, "mean_absolute_difference_in_changes_between_members_as_percent_of_their_mean_size": 15.4}}}]}